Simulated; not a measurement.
{"formula": "KSr(BH4)3", "space_group": "Pna2_1", "property": "piezoelectric response", "method": {"name": "r²SCAN, from the Berry phases and stresses of strained cells, the Born charges and the vibrations at Γ, at 0 K", "program": "dft", "known_error": "In our tests of r²SCAN on three crystals like wurtzite, d₃₃ was 2 to 20% from the measured one, and a soft crystal's coefficients, or those whose electrons' and atoms' parts largely cancel, can be much further off."}, "notes": ["The H nuclei's zero-point motion is left out, and can change the response greatly where a hydrogen bond is short or a group of atoms turns easily.", "The coefficients are the independent ones of one domain, in Voigt's notation, with x along a and y in the plane of a and b. e is for a held strain, and d for a free crystal. Both change sign in the inverted crystal.", "The remaining notes are on the crystal's structure and ground state.", "The gap in r²SCAN is typically 20 to 30% too narrow, by our tests."], "caution": "Some of these results are doubtful; see the notes after them.", "structure": {"cell": {"a": 8.133, "b": 8.059, "c": 11.247}, "sites": [["K", "4a", 0.025, 0.0084, -0.0176], ["Sr", "4a", 0.0312, 0.4959, 0.2523], ["B", "4a", 0.0594, 0.3961, 0.5138], ["B", "4a", 0.1522, 0.8282, 0.7066], ["B", "4a", 0.2536, 0.7823, 0.3169], ["H", "4a", 0.0004, 0.7059, 0.0811], ["H", "4a", 0.0509, 0.5163, -0.0248], ["H", "4a", 0.0111, 0.8015, 0.6759], ["H", "4a", 0.2077, 0.7433, 0.2178], ["H", "4a", 0.1811, 0.7066, 0.395], ["H", "4a", 0.1525, 0.9516, 0.7691], ["H", "4a", 0.1329, 0.3231, 0.435], ["H", "4a", 0.1565, 0.483, 0.5687], ["H", "4a", 0.1005, 0.2495, 0.8249], ["H", "4a", 0.2312, 0.9313, 0.3293], ["H", "4a", 0.2627, 0.3525, 0.1186], ["H", "4a", 0.2904, 0.2116, 0.262]], "relaxed_in": "r²SCAN", "starting_structure": "a calculated one from the Materials Project"}, "values": {"largest_longitudinal_e_C_per_m2": 0.1, "largest_longitudinal_d_pC_per_N": null, "largest_shear_d_pC_per_N": null, "size_of_hydrostatic_d_pC_per_N": null, "largest_longitudinal_g_mV_m_per_N": null, "largest_thickness_coupling_k2_percent": 0.6, "largest_shear_thickness_coupling_k2_percent": 0.5, "largest_clamped_film_e31f_C_per_m2": 0.05, "largest_harvesting_figure_GPa": 0.05, "e_C_per_m2": {"e15": -0.02, "e24": 0.04, "e31": 0.01, "e32": 0.08, "e33": 0.09}, "d_pC_per_N": null, "elastic_constants_GPa": {"C11": 27.7, "C12": 7.0, "C13": 9.2, "C22": 22.5, "C23": 10.0, "C33": 29.0, "C44": 6.9, "C55": 10.3, "C66": 6.5}}, "ground_state": {"method": "r²SCAN", "program": "dft", "energy_above_hull_meV_per_atom": 0, "magnetic_order": "none"}, "notes_on_the_results": {"notes": ["Strain coefficients, for a free crystal, as calculated but too unsure to count: d₁₅ = −2.1, d₂₄ = 6.3, d₃₁ = −1.2, d₃₂ = 2.8 and d₃₃ = 2.7 pC/N.", "The longitudinal e is largest in size along (x, y, z) = (0.00, 0.50, 0.87), at +0.10 C/m². Of that, −0.02 comes from the electrons with the atoms held, and +0.12 from the atoms' shifts, to which the vibration at 148 cm⁻¹ (56% B, 25% H and 18% Sr, by kinetic energy) gives +0.14.", "A plate's most nearly longitudinal thickness vibration has a coupling k² of up to 0.6%, with the plate's normal along (x, y, z) = (0.00, 0.61, 0.80). Along it, the static permittivity with the cell held is 6.7, and the stiffness against stretching is 26 GPa. A shear thickness vibration's k² is up to 0.5%, with the normal along b. Its motion is along (x, y, z) = (0.00, 0.00, 1.00), with an e of 0.04 C/m² in size and a stiffness at zero field of 6.9 GPa. The static permittivity along that normal is 6.8.", "In a film that its substrate holds in the plane, the transverse coefficient e₃₁,f, which is the charge on its faces for a stretch in the plane, is up to 0.05 C/m² in size, with the film's normal along (x, y, z) = (0.84, 0.00, 0.55). With that normal, e₃₁,f is +0.05 C/m² for a stretch along (x, y, z) = (−0.55, 0.00, 0.84), against +0.04 for one across that. Of the +0.05, −0.01 comes from the electrons with the atoms held, and +0.06 from the atoms' shifts, to which the vibration at 148 cm⁻¹ (56% B, 25% H and 18% Sr, by kinetic energy) gives +0.06. The harvesting figure e₃₁,f²/ε is under 0.1 GPa.", "The strain coefficients d are too unsure to count one by one, since together they would change by more than a quarter with C₁₁, C₂₂, … C₆₆ each 1 GPa stiffer and the vibrations stiffer by their likely error. Most of that change comes from the vibrations, the lowest of which is at 40 cm⁻¹. So stiffened, the largest longitudinal d would be 2.6 pC/N, a plate's largest voltage coefficient g would be 48.0 mV m/N and the largest shear coefficient would be 3.7 pC/N. The hydrostatic coefficient is too unsure to count as a result, since a small error in the forces would change it by more than a quarter. The least principal strain coefficient for a field along the polar axis is too unsure to count as a result, since a small error in the forces would change it by more than a quarter.", "Those oversensitive figures came out as follows: the largest longitudinal d 4.2 pC/N, a plate's largest g 69.9 mV m/N, the largest shear coefficient 6.3 pC/N, the hydrostatic coefficient 4.3 pC/N and the least principal strain coefficient −1.2 pC/N.", "The lowest vibration at Γ, at 40 cm⁻¹, is too near zero to tell whether the crystal would distort.", "The remaining notes are on the crystal's structure and ground state.", "The crystal's relaxation moved far from the starting structure."]}, "run_times": {"this_property": ["r²SCAN DFPT Γ-point phonons, permittivity and Born charges with their ground state (68 atoms, 18 k-points, further k-points of its own for the field's response): 3.0 min on 16 vCPUs (AMD EPYC).", "r²SCAN single point with Berry-phase polarisation, 7 runs (68 atoms, 3×3×3 k-mesh): 10 to 13 s each on 16 vCPUs (AMD EPYC), summing to 84 s.", "Together these used 71 vCPU-minutes."]}}